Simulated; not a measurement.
{"material": "amorphous Hf₅₇Si₂₃Ti₁₃Al₇ oxide", "family": "amorphous high-κ oxides", "design": {"base": "Hf", "second": "Al", "second_percent": 7, "third": "Si", "third_percent": 23, "fourth": "Ti", "fourth_percent": 13, "nitrogen": 0}, "nominal_atomic_percent": {"Al": 2.36, "Hf": 19.22, "O": 66.27, "Si": 7.76, "Ti": 4.38}, "method": "One cell of this glass, which learned potentials quenched from the melt and DFT then relaxed. One cell's values scatter about the glass's. Springs kept the hot anions from pairing. So fast a quench leaves more disorder than a real glass has, and the composition may really crystallise or unmix. VASP then calculated the cells in r²SCAN+rVV10 at one k-point, without spin. A cell counts as relaxed if no force is over 0.15 eV/Å. A learned potential proposes how the ions follow a strain or a field, and directions in which it slides are pinned. That can leave one cell's modulus a fifth too high. The moduli are Voigt's averages, an upper bound. Neighbours are counted within 1.32 times the cation's usual distance to its three nearest anions, and their means are over the cations. The mean bond length averages each kind of bond's median. The formation energy is from the elements' crystals and molecules, whose runs had their own cutoff and k-meshes, with no correction. The electrons' responses are plain r²SCAN's. The spectrum is of independent electrons on a finer mesh, with the empty bands raised by HSE06's shift. Tauc's line is fitted where α is 30,000 to 200,000 per cm, and no gap is given where it ends well below the cells' lowest transitions. The index is at 633 nm, from ε∞ in a finite field, with that spectrum's dispersion.", "check_against_measurements": {"summary": "Against measurements on dense films and bulk glasses of oxides and oxynitrides, this method's mean error, and its root-mean-square error in a change, were: density 1% low and 5% (45 cases); Young's modulus 18% low and 21% (29 cases); index 1% high and 3% (34 cases); dielectric constant κ 3% low and 37% (76 cases); Tauc gap 13% low and 23% (31 cases, and 1 with no value). Over amorphous materials of all sorts, they were 1% high and 2% for 50 bond lengths, and 1% high and 13% for 53 coordination numbers. No formation energy or thermal conductivity was compared.", "properties": {"density": {"bar": "met", "least_change_taken_as_resolved": "12%"}, "Young's modulus": {"bar": "missed, with an error in a change of 21% (23% among films), against a bar of 11% and 64% for predicting no change", "least_change_taken_as_resolved": "26%"}, "refractive index": {"bar": "missed, with an error in a change of 4.1% among films, against a bar of 3.5% and 19% for predicting no change", "least_change_taken_as_resolved": "7%"}, "dielectric constant κ": {"bar": "missed, with an error in a change of 37% (45% among films), against a bar of 15% and 90% for predicting no change", "least_change_taken_as_resolved": "57%"}, "Tauc gap": {"bar": "missed, with an error in a change of 23%, against a bar of 9% and 39% for predicting no change", "least_change_taken_as_resolved": "26%"}, "mean bond length": {"bar": "missed, with an error in a change of 2.7% among films, against a bar of 2% and 22% for predicting no change", "least_change_taken_as_resolved": "4%"}, "mean coordination number": {"bar": "missed, with an error in a change of 13% (15% among films), against a bar of 10% and 69% for predicting no change", "least_change_taken_as_resolved": "17%"}}}, "atoms_in_the_cell": {"Al": 2, "Hf": 19, "O": 67, "Si": 8, "Ti": 5}, "density_g_per_cm3": 6.494, "youngs_modulus_gpa": 121.638, "mean_coordination": 5.529, "mean_bond_length_angstrom": 1.979, "formation_energy_ev_per_atom": -3.427, "bulk_modulus_gpa": 98.214, "shear_modulus_gpa": 47.016, "failures": [], "structure_from_the_learned_potential": {"cubic_cell_side_angstrom": 10.889, "positions_angstrom": {"Al": [[2.088, 8.913, 7.369], [6.351, 4.867, 8.034]], "Hf": [[2.634, 3.898, 0.839], [10.164, 0.383, 5.348], [4.916, 1.305, 9.37], [3.833, 6.289, 6.132], [4.219, 3.372, 3.681], [7.973, 2.78, 4.161], [7.466, 3.206, 10.247], [8.112, 5.775, 1.896], [0.73, 2.141, 2.924], [0.801, 6.002, 8.707], [7.815, 5.699, 5.31], [7.373, 10.448, 6.564], [4.728, 10.651, 3.941], [6.041, 2.243, 6.581], [2.315, 1.443, 6.219], [9.441, 8.787, 8.508], [0.012, 3.829, 6.363], [3.302, 3.967, 8.408], [10.739, 3.129, 10.134]], "O": [[1.485, 0.373, 1.866], [4.729, 4.751, 7.201], [2.985, 9.706, 3.913], [2.332, 7.771, 6.003], [7.466, 4.662, 3.566], [1.652, 4.358, 9.829], [1.025, 7.009, 10.443], [3.525, 4.848, 4.71], [2.947, 8.614, 8.8], [1.287, 8.365, 2.178], [5.43, 5.26, 9.698], [5.325, 0.705, 2.325], [3.714, 2.866, 10.131], [3.384, 8.418, 0.512], [7.975, 1.545, 5.941], [7.377, 8.814, 8.138], [6.337, 0.589, 8.003], [10.153, 0.201, 0.932], [7.015, 8.601, 5.742], [8.443, 10.289, 4.568], [8.035, 6.813, 0.136], [9.551, 4.768, 10.856], [9.787, 1.782, 3.868], [7.86, 4.861, 9.048], [6.988, 4.075, 6.4], [9.401, 10.29, 7.107], [7.611, 2.039, 2.317], [4.917, 7.713, 7.135], [1.639, 5.441, 1.991], [2.636, 5.871, 7.902], [9.04, 2.16, 9.984], [0.402, 8.259, 7.647], [2.026, 3.384, 6.946], [5.622, 6.475, 4.744], [10.83, 9.266, 4.587], [9.243, 9.311, 10.343], [0.149, 1.806, 6.474], [9.63, 6.759, 8.892], [6.21, 3.02, 8.619], [1.118, 0.676, 4.425], [9.278, 8.944, 2.228], [5.699, 0.213, 5.589], [0.865, 6.553, 4.152], [2.636, 2.745, 2.555], [9.359, 7.257, 5.398], [5.937, 2.665, 4.525], [0.536, 3.144, 1.204], [5.531, 8.884, 3.422], [6.257, 1.642, 0.053], [4.556, 4.032, 1.729], [0.397, 5.828, 6.61], [6.992, 4.425, 0.88], [1.405, 9.852, 10.494], [7.702, 7.223, 3.495], [7.115, 6.372, 7.188], [0.692, 3.912, 4.068], [9.233, 4.225, 5.333], [5.893, 6.605, 1.979], [7.533, 10.539, 1.143], [3.602, 1.606, 4.703], [3.936, 10.693, 10.082], [2.124, 10.577, 6.94], [9.92, 5.519, 2.633], [10.574, 4.161, 8.324], [0.97, 1.458, 10.191], [4.051, 1.991, 7.541], [3.424, 5.791, 0.413]], "Si": [[0.528, 5.308, 3.18], [6.693, 0.989, 1.522], [6.495, 7.86, 7.091], [0.8, 0.251, 0.343], [8.76, 5.874, 9.945], [2.97, 9.392, 10.177], [6.007, 7.372, 3.438], [9.014, 9.924, 0.938]], "Ti": [[5.252, 5.426, 0.594], [1.401, 9.788, 3.226], [0.413, 7.367, 5.652], [2.094, 7.161, 0.939], [8.971, 8.669, 4.044]]}}, "structure_relaxed_by_dft": {"cubic_cell_side_angstrom": 10.84, "positions_angstrom": {"Al": [[2.122, 8.867, 7.359], [6.321, 4.829, 7.951]], "Hf": [[2.61, 3.858, 0.823], [10.128, 0.389, 5.345], [4.877, 1.279, 9.343], [3.814, 6.258, 6.068], [4.212, 3.352, 3.631], [7.94, 2.776, 4.164], [7.43, 3.185, 10.178], [8.069, 5.737, 1.87], [0.72, 2.114, 2.905], [0.817, 5.975, 8.67], [7.781, 5.681, 5.259], [7.349, 10.413, 6.563], [4.695, 10.643, 3.931], [5.976, 2.221, 6.54], [2.304, 1.454, 6.224], [9.436, 8.759, 8.491], [0.029, 3.826, 6.327], [3.335, 3.98, 8.392], [10.681, 3.097, 10.068]], "O": [[1.515, 0.35, 1.861], [4.717, 4.697, 7.088], [2.98, 9.645, 3.929], [2.332, 7.755, 5.97], [7.402, 4.637, 3.522], [1.64, 4.33, 9.779], [0.986, 6.978, 10.418], [3.484, 4.82, 4.648], [2.991, 8.553, 8.782], [1.259, 8.314, 2.188], [5.333, 5.223, 9.576], [5.289, 0.762, 2.322], [3.704, 2.843, 10.106], [3.378, 8.348, 0.55], [7.936, 1.539, 5.942], [7.371, 8.756, 8.111], [6.288, 0.574, 7.988], [10.118, 0.213, 0.972], [7.025, 8.557, 5.706], [8.406, 10.274, 4.551], [7.97, 6.797, 0.12], [9.462, 4.722, 10.806], [9.743, 1.777, 3.865], [7.804, 4.841, 8.983], [6.967, 4.037, 6.319], [9.384, 10.243, 7.085], [7.603, 2.063, 2.284], [4.896, 7.689, 7.071], [1.632, 5.395, 1.988], [2.654, 5.863, 7.874], [8.993, 2.111, 9.902], [0.437, 8.217, 7.642], [2.027, 3.402, 6.929], [5.556, 6.473, 4.689], [10.784, 9.233, 4.595], [9.213, 9.273, 10.323], [0.157, 1.807, 6.476], [9.591, 6.728, 8.841], [6.165, 3.004, 8.558], [1.126, 0.685, 4.414], [9.236, 8.887, 2.24], [5.679, 0.194, 5.58], [0.879, 6.532, 4.141], [2.624, 2.711, 2.546], [9.322, 7.225, 5.374], [5.91, 2.612, 4.482], [0.515, 3.117, 1.186], [5.54, 8.9, 3.385], [6.234, 1.627, 0.039], [4.528, 4.047, 1.711], [0.414, 5.813, 6.583], [6.919, 4.42, 0.835], [1.39, 9.77, 10.449], [7.656, 7.182, 3.467], [7.077, 6.328, 7.132], [0.699, 3.881, 4.069], [9.202, 4.226, 5.282], [5.84, 6.609, 1.932], [7.487, 10.487, 1.168], [3.598, 1.606, 4.706], [3.909, 10.641, 10.111], [2.115, 10.531, 6.936], [9.871, 5.483, 2.636], [10.511, 4.153, 8.285], [0.977, 1.433, 10.134], [4.013, 1.968, 7.528], [3.379, 5.75, 0.368]], "Si": [[0.531, 5.277, 3.187], [6.667, 1.006, 1.517], [6.477, 7.823, 7.057], [0.809, 0.231, 0.35], [8.699, 5.855, 9.881], [2.968, 9.323, 10.165], [5.967, 7.371, 3.39], [8.975, 9.885, 0.965]], "Ti": [[5.202, 5.434, 0.544], [1.399, 9.737, 3.236], [0.425, 7.36, 5.631], [2.061, 7.111, 0.958], [8.902, 8.638, 4.052]]}}, "run_times": ["melt and quench on the learned potential PET-MAD-S 1.6 (with VASP's single points, to correct its pressure), 6 runs (98 to 101 atoms): 15,199 to 15,792 s each on 4 vCPUs (AMD EPYC).", "r²SCAN+rVV10 relaxation in VASP, 6 runs (98 to 101 atoms): 283 to 3,759 s each on 16 vCPUs (AMD EPYC, Intel Xeon).", "r²SCAN response to a field in VASP, 4 runs (98 to 101 atoms): 942 to 2,234 s each on 16 vCPUs (AMD EPYC, Intel Xeon).", "r²SCAN+rVV10 force constants in VASP, 4 runs (98 to 101 atoms): 640 to 841 s each on 16 vCPUs (AMD EPYC).", "r²SCAN+rVV10 elastic constants in VASP, 6 runs (98 to 101 atoms): 1,051 to 1,876 s each on 16 vCPUs (AMD EPYC, Intel Xeon).", "HSE06 levels in VASP, 4 runs (98 to 101 atoms): 140 to 418 s each on 16 vCPUs (AMD EPYC, Intel Xeon).", "r²SCAN optical spectrum in VASP, 4 runs (98 to 101 atoms): 543 to 1,079 s each on 16 vCPUs (AMD EPYC)."]}